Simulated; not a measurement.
{"formula": "C10H7BF2N2O2", "space_group": "P-1", "property": "relaxed structure and formation energy", "method": {"name": "r²SCAN+rVV10", "program": "dft", "known_error": "On molecular and organic crystals with hydrogen in our tests, none with a Hubbard U, it put 14 formation energies 0.1 eV per atom below their measured enthalpies, and made volumes 5% too small, on average. Its competing phases and elements may have used any of our builds. Put on one zero, their energies agreed within 0.13 meV per atom in nine of ten, but about one magnetic run in fifty ended in another state."}, "notes": ["The hull is built from a list of measured and predicted phases of these elements, in the same method. Most of those were relaxed by a learned potential and then loosely by DFT, which in a few left the potential's cell as it was.", "The formation energy leaves out zero-point energy, which matters with so much hydrogen.", "The cohesive energy is relative to free atoms, and not to free molecules.", "An organic compound can lie far above the hull and still keep, since its bonds change only over high barriers.", "The groups are judged by their atoms' distances, and leave out bonds to metals.", "A label such as C1 counts that element's sites, in the structure's order.", "The formation energy is relative to graphite, H₂ molecules, α-rhombohedral B, O₂ molecules, N₂ molecules and F₂ molecules.", "Our list of phases has no other structure of this formula, so none was compared.", "In a crystal of molecules, the gap in r²SCAN+rVV10 was typically 35 to 45% narrower than by G₀W₀ in our tests."], "values": {"formation_energy_eV_per_atom": -0.518, "energy_above_hull_meV_per_atom": 260, "cohesive_energy_eV_per_atom": 5.38, "band_gap_eV": 2.52, "gap_is_direct": false, "least_direct_gap_eV": 2.57, "density_g_per_cm3": 1.68, "volume_Å3_per_atom": 9.7, "magnetic_order": "none", "covalent_groups_of_non_metals_per_formula_unit": {"C10H7BF2N2O2": 1}, "dimensions_of_bonding": 0, "is_polar": false, "nearest_neighbours_Å": {"C–H": 1.08, "C–N": 1.3, "C–O": 1.32, "B–F": 1.38}, "neighbours": {"C1, C2, C5, C8 and C10": "1 H at 1.08 Å and 2 C at 1.36 to 1.41 Å (C–C–C 106 to 120°)", "C3": "2 N at 1.36 Å and 1 C at 1.40 Å", "C4": "1 H at 1.08 Å, 1 O at 1.35 Å and 1 C at 1.36 Å (O–C–C 111°)", "C6": "1 O at 1.36 Å and 2 C at 1.37 and 1.44 Å", "C7": "1 N at 1.30 Å, 1 O at 1.32 Å and 1 C at 1.44 Å", "C9": "1 H at 1.08 Å, 1 N at 1.35 Å and 1 C at 1.37 Å (N–C–C 121°)", "H1, H2, H3, H4, H5, H6 and H7": "1 C at 1.08 Å", "B": "2 F at 1.38 and 1.40 Å, 1 O at 1.46 Å and 1 N at 1.57 Å", "O1": "2 C at 1.35 and 1.36 Å (107° apart)", "O2": "1 C at 1.32 Å and 1 B at 1.46 Å (C–O–B 121°)", "N1": "2 C at 1.30 and 1.36 Å (119° apart)", "N2": "2 C at 1.35 and 1.36 Å (121° apart) and 1 B at 1.57 Å", "F1 and F2": "1 B at 1.38 to 1.40 Å"}, "lowest_mixture_of_other_formulas": [{"formula": "C", "share_of_atoms": 0.406}, {"formula": "NH4F", "space_group": "P-43m", "share_of_atoms": 0.226, "formation_energy_eV_per_atom": -0.962, "structure_is_from": "our own calculations"}, {"formula": "NH4B3O5", "space_group": "C2/c", "share_of_atoms": 0.131, "formation_energy_eV_per_atom": -1.793, "structure_is_from": "the Materials Project"}, {"formula": "NH4BF4", "space_group": "Pnma", "share_of_atoms": 0.114, "formation_energy_eV_per_atom": -1.911, "structure_is_from": "the Materials Project"}, {"formula": "NH4HCO3", "space_group": "Pccn", "share_of_atoms": 0.11, "formation_energy_eV_per_atom": -0.965, "structure_is_from": "the Materials Project"}, {"formula": "N2", "space_group": "P4_2/mnm", "share_of_atoms": 0.013, "formation_energy_eV_per_atom": -0.047, "structure_is_from": "the Materials Project"}], "energy_above_that_mixture_meV_per_atom": 260}, "measured": ["Measured at 123 K: a = 7.194 Å, b = 8.597 Å, c = 9.140 Å, α = 88.52°, β = 70.42° and γ = 67.99° (Yamaji et al., Photochemical & Photobiological Sciences, 2019; COD 1552888). The relaxed volume is 5.1% smaller. In the measured cell, the relaxed fractional coordinates put every atom but H within 0.27 Å of its measured place, and every H within 0.47 Å. A measured place of H is often rough, above all where it was found with X-rays, which hardly see H and put it too near the atom that it is bonded to.", "Measured: volume 10.22 Å³/atom (123 K, diffraction)."], "structure": {"cell": {"a": 7.041, "b": 8.497, "c": 9.127, "alpha": 87.51, "beta": 68.23, "gamma": 67.53}, "sites": [["C", "2i", 0.128, 0.3864, 0.1715], ["C", "2i", 0.1438, 0.2745, 0.2843], ["C", "2i", 0.2011, 0.5195, 0.1671], ["C", "2i", 0.2241, 0.9467, 0.7048], ["C", "2i", 0.2281, 0.2955, 0.3954], ["C", "2i", 0.2702, 0.856, 0.9213], ["C", "2i", 0.2738, 0.743, 0.043], ["C", "2i", 0.2782, 0.0621, 0.7623], ["C", "2i", 0.2919, 0.4297, 0.3903], ["C", "2i", 0.3085, 1.0034, 0.9024], ["H", "2i", 0.0605, 0.3755, 0.0851], ["H", "2i", 0.0919, 0.1695, 0.2872], ["H", "2i", 0.1885, 0.9354, 0.6014], ["H", "2i", 0.2416, 0.209, 0.4847], ["H", "2i", 0.2955, 0.1755, 0.7124], ["H", "2i", 0.3556, 0.4549, 0.474], ["H", "2i", 0.3504, 0.0636, 0.9805], ["B", "2i", 0.3363, 0.6981, 0.2882], ["O", "2i", 0.2173, 0.8209, 0.8005], ["O", "2i", 0.3624, 0.7727, 0.1379], ["N", "2i", 0.1953, 0.6251, 0.0513], ["N", "2i", 0.278, 0.5392, 0.2792], ["F", "2i", 0.1602, 0.8188, 0.4113], ["F", "2i", 0.4699, 0.3528, 0.6842]], "relaxed_in": "r²SCAN+rVV10", "before_relaxation": {"source": "a measured one from the Crystallography Open Database", "space_group": "P-1", "cell": {"a": 7.194, "b": 8.597, "c": 9.14, "alpha": 88.52, "beta": 70.42, "gamma": 67.99}, "sites": [["C", "2i", 0.154, 0.3767, 0.1671], ["C", "2i", 0.167, 0.2686, 0.2803], ["C", "2i", 0.2121, 0.5143, 0.1707], ["C", "2i", 0.2248, 0.9602, 0.7187], ["C", "2i", 0.236, 0.2972, 0.3974], ["C", "2i", 0.2681, 0.8474, 0.9288], ["C", "2i", 0.2717, 0.7391, 0.0528], ["C", "2i", 0.285, 0.056, 0.7889], ["C", "2i", 0.2893, 0.4346, 0.3981], ["C", "2i", 0.3132, 0.9865, 0.9241], ["H", "2i", 0.1058, 0.358, 0.0868], ["H", "2i", 0.1287, 0.1745, 0.278], ["H", "2i", 0.1966, 0.9788, 0.624], ["H", "2i", 0.2463, 0.2231, 0.4759], ["H", "2i", 0.3054, 0.1553, 0.7535], ["H", "2i", 0.3356, 0.4557, 0.4786], ["H", "2i", 0.3555, 0.0287, 0.9973], ["B", "2i", 0.3335, 0.6995, 0.2988], ["O", "2i", 0.21, 0.8273, 0.8072], ["O", "2i", 0.349, 0.7755, 0.1526], ["N", "2i", 0.2035, 0.6187, 0.0543], ["N", "2i", 0.2772, 0.5407, 0.2864], ["F", "2i", 0.1701, 0.8129, 0.421], ["F", "2i", 0.4751, 0.3511, 0.6774]]}}, "notes_on_the_results": {"notes": ["DFT reaches this structure both by itself and after a learned potential has taken the relaxation's first steps. No distortion of lower symmetry was looked for, except any that an order of spins or orbitals brings, so the crystal may be unstable against one.", "Its volume ends 5% smaller than in the measured structure from which it began. The calculation leaves out thermal and zero-point expansion.", "The strongest bonds, judged by their lengths, form separate C₁₀H₇BO₂N₂F₂ groups, and the shortest contact between those is H–H at 2.13 Å. Between atoms other than H it is F–F at 3.10 Å.", "The NH₄F in the mixture lies 11 meV per atom below a measured form, which is in space group P6_3mc (COD 2107259).", "No moments survive from a start with parallel spins.", "The band gap is indirect, from Γ to the zone-boundary point k = (0.5, 0, 0.5). The least direct gap lies at a point near k = (0.1, 0, 0.35). Here k is in the reciprocal axes of the conventional cell."]}, "run_times": {"relaxation_and_ground_state": ["The learned potential PET-MAD, first guess at the structure, which DFT may not use (48 atoms): 41 s on 4 vCPUs (AMD EPYC).", "r²SCAN+rVV10 single point, 2 runs (48 atoms, spin-polarised): 7 s (24 k-points) and 10 s (18 k-points) on 16 vCPUs.", "r²SCAN+rVV10 relaxation, 5 runs (48 atoms): from 13 s (24 k-points, 2 steps) to 28 s (12 k-points, 13 steps) on 16 vCPUs, summing to 87 s.", "r²SCAN+rVV10 single point with band energies, 3 runs (48 atoms, 24 k-points): from 10 s (bands at 52 k-points) to 24 s (bands at 91 k-points) on 16 vCPUs, summing to 45 s.", "Together these used 42 vCPU-minutes."]}}